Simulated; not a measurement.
{"step": "cyclo[CH2CH2CH2CHCH]* → cyclo[CH2CH2CHCHCH]* + H*", "face": "β-Mo₂N(001)", "about": "Part of a network of reactions for the thermal atomic layer deposition of Mo2N on itself. The slab was cut from the crystal at rev-vdW-DF2's lattice (a = 4.244, c = 7.987 Å), and is 10.3 Å thick, with its lowest 67% of atoms held and Mo and N outermost. In rev-vdW-DF2 it had the lowest surface energy of 12 endings with the film's own formula, of 8 low-index faces that aren't polar, each in its smallest cell. In rev-vdW-DF2's tests of this slab with Cl, CO and an adatom, a finer k-mesh than the energies' moved an energy of adsorption by up to 0.03 eV (1.3%), a wider cell (where the site was the same) by 0.01 eV (0.4%), and more held layers by 0.01 eV (0.6%), where the percentages are of those energies' mean size. In rev-vdW-DF2 3.5% of the bulk crystal's phonon modes are imaginary, down to 125i cm⁻¹, so it may distort, though this slab didn't. By that functional's static energies this ending would take up more N wherever the film is stable, so a lone fragment here binds to a face that would probably be partly covered. Vibrations are taken on a rigid slab, so by the reduced mass the stretch of a bond to one of its N, other than H's, can be a quarter or more too low. The film is taken to be this form of the crystal, though it may grow in another, or be amorphous.", "method": "Plane-wave PAW DFT in our DFT code. rev-vdW-DF2 made the structures and vibrations, from starts that learned potentials proposed, and r²SCAN+rVV10, optB88-vdW and RPBE are single points on those structures. optB88-vdW is close kin to rev-vdW-DF2, so their agreement shows little, and RPBE has no dispersion, so it binds large fragments too weakly. A star marks what is adsorbed. Each fragment is alone in its cell on a clean face, where a film that grows is crowded and rough. Energies are electronic, with no zero-point energy unless they say so. The slab is Mo72N36, with its lowest 72 atoms held, in a cell of 1.08 nm² by 27.5 Å, with a dipole correction. Its k-mesh is 2×2 shifted for structures and 3×3 shifted for energies, which are extrapolated from a Gaussian smearing of 0.2 eV. Each energy had a search for lower electronic states. rev-vdW-DF2's also tested for a magnet, and the other methods have spin only where it found one. Wavenumbers are with the slab held still, so by the reduced mass the stretch of a bond to one of its atoms is too low, by up to about half where that atom is much the lighter. Reactants and products are each at their lowest found, and apart, from runs that aren't among those timed here. Free molecules and solids were relaxed in rev-vdW-DF2 too, in cells and meshes of their own, and each method has one cutoff for them and the slab. Atoms count as bonded within 1.22 times the sum of their covalent radii plus 0.1 Å, and hollows of different stacking aren't told apart.", "search": "The learned potential PET-MAD began 18 scans and 40 guesses with the bonds half made, and refined the lowest, which it also tried at 24 other places. Another learned potential climbed from 32 copies of the lowest tops. DFT tried 1 of the lowest paths, and a lower one may exist. Moves between sites and conformers are taken to be faster than the step. One calculator jumped between all these structures, which is the likely cause of any warning on its trajectory's energy.", "known_errors": ["Against 15 barriers of small molecules on Ru, Rh, Ir and NiAl, derived from measurements (three are those of functionals that match molecular beams, one of them RPBE), the mean absolute error was 0.41 eV (46% of the mean size) in rev-vdW-DF2, 0.50 (55%) in r²SCAN+rVV10, 0.35 (39%) in optB88-vdW and 0.16 (18%) in RPBE. On average rev-vdW-DF2 put the 7 from the gas 0.56 eV (77%) too low, the 5 splittings on the surface 0.29 eV (31%) too low and the 3 recombinations 0.28 eV (22%) too high. In rev-vdW-DF2, 29 differences between them of over 0.2 eV (0.87 on average) were 58% off, and 86% had the right sign. So rev-vdW-DF2 missed our pass mark (0.2 eV and 25%, with differences under 50% off and 85% right in sign). RPBE met it. Trends between faces are barely tested. No measured case had a halogen, a precursor or a large ligand, or was on Mo or a silicide.", "A random 162 steps were searched again on PET-MAD alone, about three times as hard and from another seed. In rev-vdW-DF2 its top was over 0.1 eV lower (about 14% of a typical barrier) in 24, and that much higher in 11. Only 10 of the lower ones were converged saddles that lead to the products, and those were at most 0.5 eV lower.", "As a test of the program alone, VASP made r²SCAN+rVV10 single points on the same structures for 1099 steps of smaller fragments without spin. Its barriers differed from our DFT code's by a mean 0.004 eV (0.6% of their mean size), and by at most 0.03."], "outcome": "The top is a saddle that was converged on DFT's forces, with a negative curvature along its mode. DFT relaxations from its two sides gave the structures before and after it. Those could stop at 0.05 eV/Å, so either may be a shelf and no true minimum.", "top_above_the_reactants_eV": {"rev-vdW-DF2": 0.26, "r²SCAN+rVV10": 0.35, "optB88-vdW": 0.42, "RPBE": 0.6, "range": "0.34 eV, 83% of their mean size (0.16 eV without RPBE)"}, "top_above_the_free_molecule_eV": {"rev-vdW-DF2": -1.4, "r²SCAN+rVV10": -1.55, "optB88-vdW": -1.23, "RPBE": 0.35, "range": "1.90 eV, 168% of their mean size (0.32 eV without RPBE)", "signs": "differ, but only by RPBE's"}, "reaction_energy_eV": {"rev-vdW-DF2": -0.47, "r²SCAN+rVV10": -0.42, "optB88-vdW": -0.29, "RPBE": -0.09, "range": "0.38 eV, 120% of their mean size (0.18 eV without RPBE)", "signs": "agree"}, "rates": {"about": "By transition-state theory, at kT/h over the highest in free energy of the top and the two sides, with no tunnelling, diffusion or count of equivalent paths. Where two fragments meet, a constant is per site, and is to be multiplied by both coverages. The adsorbate's atoms vibrate harmonically on a rigid slab, with imaginary modes and those under 50 cm⁻¹ raised to that, which understates the entropy of what is loosely bound.", "°C": [200, 300, 400], "forward": {"rev-vdW-DF2_zero_point_change_to_the_top_eV": -0.16, "rev-vdW-DF2_prefactor_over_the_top_at_300_°C_per_s": "2.4e+12", "log10_rate_constant_per_s": {"rev-vdW-DF2": [11.3, 11.5, 11.7], "r²SCAN+rVV10": [10.3, 10.7, 11.0], "optB88-vdW": [9.6, 10.1, 10.5], "RPBE": [7.6, 8.5, 9.1], "range": [3.7, 3.0, 2.6], "range_without_RPBE": [1.7, 1.4, 1.2]}}, "backward": {"rev-vdW-DF2_zero_point_change_to_the_top_eV": 0.04, "rev-vdW-DF2_prefactor_over_the_top_at_300_°C_per_s": "8.3e+12", "log10_rate_constant_per_s": {"rev-vdW-DF2": [4.6, 6.1, 7.1], "r²SCAN+rVV10": [4.3, 5.8, 6.9], "optB88-vdW": [4.9, 6.3, 7.3], "RPBE": [5.1, 6.5, 7.5], "range": [0.8, 0.7, 0.6], "range_without_RPBE": [0.6, 0.5, 0.4]}}, "from_the_gas": {"about": "Of an ideal gas that is trapped at every collision, and then either leaves or takes this step, on 15 sites a nm².", "collisions_per_site_and_s_at_10_Pa": [9800.0, 8900.0, 8200.0], "log10_chance_per_collision": {"rev-vdW-DF2": [0.0, 0.0, 0.0], "r²SCAN+rVV10": [0.0, 0.0, 0.0], "optB88-vdW": [0.0, 0.0, 0.0], "RPBE": [-8.0, -7.6, -7.3], "range": [8.0, 7.6, 7.3], "range_without_RPBE": [0.0, 0.0, 0.0]}}}, "in_rev-vdW-DF2": {"apart": {"cyclo[CH2CH2CH2CHCH]*": "C to 1 Mo; C to 2 Mo; H to 1 Mo", "cyclo[CH2CH2CHCHCH]*": "C to 2 Mo (×2); H to 1 Mo (×3); C to 1 Mo (×2)", "H*": "H to 4 Mo"}, "along_the_path": {"before": {"eV_against_the_top_on_the_structures_mesh": -0.26, "parting_C11–H12_Å": 1.17, "bonded": "C to 2 Mo (×2); H to 1 Mo (×4); C to 1 Mo (×2)"}, "top": {"eV_against_the_top_on_the_structures_mesh": 0.0, "parting_C11–H12_Å": 1.58, "bonded": "C to 2 Mo (×2); H to 1 Mo (×4); C to 1 Mo (×2)"}, "after": {"eV_against_the_top_on_the_structures_mesh": -0.69, "parting_C11–H12_Å": 3.11, "bonded": "C to 2 Mo (×2); H to 1 Mo (×3); C to 1 Mo (×2); H to 4 Mo"}}, "at_the_top": {"bonds_to_the_slab_Å": {"C1–Mo(s)": [2.29, 2.32], "H2–Mo(s)": [2.09], "C3–Mo(s)": [2.25, 2.41], "H4–Mo(s)": [2.14], "C5–Mo(s)": [2.49], "H6–Mo(s)": [2.02], "C11–Mo(s)": [2.3], "H12–Mo(s)": [1.78]}, "own_bonds_Å": {"C1–H2": 1.15, "C1–C3": 1.49, "C3–C5": 1.52, "C5–H6": 1.16, "C5–C8": 1.55, "C1–C11": 1.47, "C8–C11": 1.53}, "bader_charge_e": -0.87, "bader_charges_e": {"C1": -0.28, "C3": -0.29, "C5": -0.04, "C8": 0.06, "C11": -0.12}, "work_function_eV": {"clean": 4.15, "with_it": 3.45}, "d_band_centre_of_the_bonded_atoms_when_clean_eV": -0.3, "largest_move_of_a_slab_atom_Å": 0.18, "wavenumbers_cm-1": "905i 136 154 231 248 300 357 399 519 613 704 728 772 870 880 926 948 963 1013 1056 1071 1106 1146 1181 1187 1212 1234 1275 1293 1422 1541 1691 2302 2417 2529 2940 2968 2977 3023", "structure_Å": "C1 0.00 0.00 1.44; H2 0.53 -0.96 1.77; C3 -1.48 0.03 1.43; H4 -2.00 -0.94 1.75; C5 -1.95 1.21 2.27; H6 -2.57 2.01 1.70; H7 -2.68 0.93 3.04; C8 -0.66 1.87 2.82; H9 -0.67 2.97 2.70; H10 -0.58 1.67 3.90; C11 0.52 1.20 2.11; H12 1.24 2.34 1.29; H13 1.43 1.08 2.70; Mo(s) 0.71 1.47 -0.17; Mo(s) 0.69 -1.43 -0.26; Mo(s) -2.25 -1.45 -0.31; Mo(s) -2.24 1.39 -0.20"}}, "notes": ["No barrier was sought between the gas and its adsorbed state."], "run_times": ["a search for a fragment's poses with the learned potential PET-MAD (121 atoms): 922 s on 16 vCPUs (Intel Xeon).", "a search for a step's saddles with the learned potential PET-MAD (121 atoms): 931 s on 16 vCPUs (Intel Xeon).", "rev-vdW-DF2 search for a saddle and its ends in our DFT code, with the learned potential PET-MAD choosing the steps (121 atoms): 585 s on 16 vCPUs (AMD EPYC).", "rev-vdW-DF2 relaxation of a slab in our DFT code (108 atoms): 56 s on 16 vCPUs (AMD EPYC).", "rev-vdW-DF2 single point on a slab in our DFT code, with a search for lower electronic states, 3 runs (108 to 121 atoms): 31 to 1,487 s each on 16 vCPUs (AMD EPYC, Intel Xeon).", "r²SCAN+rVV10 single point on a slab in our DFT code, with a search for lower electronic states, 2 runs (108 to 121 atoms): 227 to 475 s each on 16 vCPUs (AMD EPYC, Intel Xeon).", "optB88-vdW single point on a slab in our DFT code, with a search for lower electronic states, 2 runs (108 to 121 atoms): 95 to 254 s each on 16 vCPUs (Intel Xeon).", "RPBE single point on a slab in our DFT code, with a search for lower electronic states, 2 runs (108 to 121 atoms): 64 to 122 s each on 16 vCPUs (AMD EPYC, Intel Xeon).", "searches for saddles and their ends with a learned potential, and not DFT (121 atoms): 16 s on one shared H100.", "rev-vdW-DF2 force constants of an adsorbate by finite differences in our DFT code, 3 runs (121 atoms): 1,196 to 2,191 s each on 16 vCPUs (Intel Xeon)."]}